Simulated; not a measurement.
{"formula": "BaNi0.25Co0.75O3", "space_group": "P6_3/mmc", "property": "random alloy", "of": {"alloy": "BaNi1-xCoxO3", "x": 0.75}, "method": {"name": "r²SCAN+U (U = 2.3 eV on Co and 2.4 eV on Ni) on a special quasirandom cell of 80 atoms, at 0 K and without the entropy of mixing; the gap is HSE06's without spin–orbit coupling, from that cell's highest filled level to its lowest empty one", "program": "The DFT code, and icet 4.0 for the arrangement", "known_error": "In our tests on 44 magnetic insulators of 3d metals, HSE06 missed the measured gap, mostly an edge of absorption, by 0.7 eV on average, and was usually too wide."}, "notes": ["The gap is that of one small arrangement, whose outermost levels may lie on a few atoms, so it can differ in a larger cell.", "In our tests two codes' mixing energies differed by up to 1.3 meV per atom, which here would be 0.03 eV in the interaction parameter.", "r²SCAN+U can choose the wrong magnetic order for an end member, or give one to a crystal that really has none.", "The cell holds only 4 Ni atoms, so it is a rough stand-in for a random alloy.", "The distances are means over each shared site's 6 nearest atoms.", "The formation energy is relative to bcc Ba, Co's fitted energy, Ni's fitted energy and O₂'s fitted energy."], "caution": "Some of these results are doubtful; see the notes after them.", "structure": {"cell": {"a": 5.657, "c": 4.802}, "sites": [["Ba", "2c", "1/3", "2/3", 0.25], [{"Ni": 0.25, "Co": 0.75}, "2a", 0, 0, 0], ["O", "6h", 0.8531, 0.7062, 0.25]], "relaxed_in": "r²SCAN+U", "starting_structure": "one between the relaxed BaNiO3 and BaCoO3, both begun in the structure of BaNiO3, which is a measured one from the Crystallography Open Database"}, "values": {"band_gap_eV": 2.81, "mixing_energy_meV_per_atom": -0.2, "interaction_parameter_eV_per_shared_site": -0.006, "formation_energy_eV_per_atom": -1.936, "net_spin_moment_μB_per_atom": 0.15, "mean_sizes_of_spin_moments_in_atomic_spheres_μB": {"Co": 0.92}, "density_g_per_cm3": 6.1, "volume_Å3_per_atom": 13.3, "volume_above_vegards_law_percent": 0.5, "mean_nearest_neighbour_distances_Å": {"Ni–O": 1.87, "Co–O": 1.88}}, "ground_state": {"method": "r²SCAN+U", "program": "dft", "energy_above_hull_meV_per_atom": 0}, "notes_on_the_results": {"notes": ["Those differ slightly, which adds to the error of any difference between the runs, and can by itself fail a check.", "The cell's spins were started in the ferromagnetic order that was found for BaCoO3, with its ions' orbitals filled as in the end members. No other start was tried, so a lower state may exist, and a real alloy's spins may be disordered. The mixing energy is taken from each end member's own lowest state, which for BaNiO3 has no moments.", "The structure is the supercell's average, in BaNiO3's symmetry, and the atoms lie up to 0.18 Å from its sites. A learned potential took the relaxation's first steps, and DFT finished it."]}, "run_times": {"this_property": ["r²SCAN+U single point, 3 runs (10 atoms): from 8 s (80 k-points, spin-polarised) to 9 s (392 k-points) on 4 vCPUs (AMD EPYC), summing to 25 s.", "r²SCAN+U relaxation (10 atoms, 80 k-points, 4 steps): 8 s on 4 vCPUs (AMD EPYC).", "r²SCAN+U single point with band energies, 2 runs (10 atoms, 392 k-points): 11 s (bands at 12 k-points) and 13 s (bands at 69 k-points) on 4 vCPUs (AMD EPYC).", "The learned potential PET-OMat, first guess at the structure, which DFT may not use (10 atoms): 14 s on 4 vCPUs (AMD EPYC).", "r²SCAN+U single point (10 atoms, 80 k-points, spin-polarised): 19 s on 4 vCPUs (AMD EPYC).", "r²SCAN+U search for the lowest filling of the orbitals, 4 runs (10 atoms, 3×3×3 k-mesh, spin-polarised, light settings): 9 s to 2.8 min each on 4 vCPUs (AMD EPYC), summing to 5.9 min.", "r²SCAN+U single point, 25 runs: from 6 s (10 atoms, 48 k-points, light settings) to 45 s (20 atoms, 64 k-points, spin-polarised, light settings) on 4 vCPUs (AMD EPYC), summing to 7.0 min.", "r²SCAN+U single point, 3 runs (spin-polarised): from 15 s (20 atoms, 150 k-points) to 11 min (80 atoms, 4×4×4 k-mesh) on 16 vCPUs (AMD EPYC), summing to 12 min.", "r²SCAN+U relaxation, 3 runs (10 atoms, spin-polarised): from 19 s (72 k-points, 4 steps) to 29 s (72 k-points, 7 steps) on 4 vCPUs (AMD EPYC), summing to 70 s.", "r²SCAN+U relaxation, 5 runs (spin-polarised): from 13 s (10 atoms, 288 k-points, 2 steps) to 2.1 min (80 atoms, 8 k-points, 2 steps) on 16 vCPUs (AMD EPYC), summing to 4.1 min.", "r²SCAN+U single point with band energies, 3 runs (spin-polarised): from 18 s (10 atoms, 300 k-points, bands at 85 k-points) to 15 min (80 atoms, 4×4×4 k-mesh, bands at 36 k-points) on 16 vCPUs (AMD EPYC), summing to 27 min.", "r²SCAN+U single point with band energies (10 atoms, 300 k-points, bands at 19 k-points, spin-polarised): 28 s on 4 vCPUs (AMD EPYC).", "The learned potential PET-OMat, relaxations of the shaken end members, with the choice of their supercell (80 atoms): 56 s on 4 vCPUs (AMD EPYC).", "icet and the learned potential PET-OMat, search for a special quasirandom structure, and its relaxation to start DFT from (80 atoms): 70 s on 4 vCPUs (AMD EPYC).", "r²SCAN+U relaxation, unconverged, 2 runs (80 atoms, 8 k-points, spin-polarised): 4.4 min (7 steps) and 5.1 min (6 steps) on 16 vCPUs (AMD EPYC).", "HSE06 single point (80 atoms, 8 k-points, spin-polarised): 8.8 min on 32 vCPUs (AMD EPYC).", "Together these used 20 vCPU-hours.", "Its runs, timed or not, include those on its pure end members."]}}